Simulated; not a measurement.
{"formula": "Ti2TaAlC2", "space_group": "P6_3/mmc", "property": "Bader charges", "method": {"name": "r²SCAN, with Bader's analysis of the density", "program": "our DFT code", "known_error": "In our tests on over 100 crystals, our DFT code's and VASP's mean charges of an element differed by 0.01 e in the median, and by about 0.3 e at most, in perchlorates, where our DFT code's match a calculation with all the electrons."}, "notes": ["A Bader charge is not an oxidation state: in a salt it's usually smaller, and in an alloy it also counts how the atoms share the space.", "Our own script averages the atoms' charges, and gives any maximum of the density on a bond between two like atoms of a non-metal or metalloid to those atoms.", "Electrons between the atoms, as in an electride, count as an atom's unless the density has a maximum there.", "The values leave out spin–orbit coupling."], "values": {"mean_charges_e": {"Ti": 1.44, "Ta": 1.9, "Al": -0.79, "C": -2.0}, "mean_basin_volumes_Å3": {"Ti": 10.1, "Ta": 10.9, "Al": 22.4, "C": 12.1}}, "structure": {"cell": {"a": 3.102, "c": 18.639}, "sites": [["Ti", "4f", "1/3", "2/3", 0.1298], ["Ta", "2a", 0, 0, 0], ["Al", "2b", 0, 0, 0.25], ["C", "4f", "1/3", "2/3", 0.5716]], "relaxed_in": "r²SCAN", "starting_structure": "a calculated one from the Open Quantum Materials Database"}, "ground_state": {"method": "r²SCAN", "program": "our DFT code", "energy_above_hull_meV_per_atom": 0, "magnetic_order": "none"}, "run_times": {"this_property": ["Our DFT code, r²SCAN single point with Bader charges (12 atoms, 768 k-points): 22 s on 4 vCPUs (AMD EPYC)."]}}